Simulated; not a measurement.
{"formula": "Rh2AuZn8", "space_group": "C2/m", "property": "orbital make-up of the electronic states", "method": {"name": "r²SCAN, with Löwdin's projections of the states", "program": "our DFT code", "known_error": "In our tests on 61 crystals, our DFT code and VASP agreed within 0.05 eV on a centre and 1 point on a share nine times in ten, but another choice of orbitals often changes a share by 10 to 60% of itself, and typically moves a centre by 0.1 eV, or by 0.3 for an early metal's d and 0.7 for a metal's p."}, "notes": ["Our DFT code projects the states on free atoms' orbitals, made orthogonal by Löwdin's method, and our own script averages over energy, so counts and shares are approximate.", "A shell's centre is the mean energy of the middle 80% of its filled states, over all its element's atoms, and its marks are the means around their 10% and 90% points. Its count includes its share of the bonds, so a formally empty shell has one too.", "In our tests against measurement (in arXiv:1505.05245 and arXiv:2007.11150), r²SCAN put the d states of Zn and Cd 1.6 to 3.2 eV too high.", "Energies are from the Fermi level, and states are counted down to −12 eV, or −17 for Zn 3d. A shell may have gaps between its marks, so its centre is a mean and needn't be a level. Weight in a distant band can pull a mark far out, and the centre too.", "Densities of states are of both spins, and are converged to about 5%, except beside narrow peaks and in dips. Those at the Fermi level are averaged over about 0.1 eV, so beside a steep edge they take in its tail.", "These states are calculated without spin–orbit coupling, which would split Au 5d."], "caution": "Some of these results are doubtful; see the notes after them.", "values": {"filled_shells": {"Rh 4d": {"electrons_per_atom": 8.9, "centre_eV": -2.39, "lower_mark_eV": -5.0, "upper_mark_eV": -1.0}, "Au 5d": {"electrons_per_atom": 9.8, "centre_eV": -5.44, "lower_mark_eV": -7.6, "upper_mark_eV": -4.0}, "Zn 3d": {"electrons_per_atom": 10.0, "centre_eV": -7.62, "lower_mark_eV": -8.2, "upper_mark_eV": -6.9}}, "states_at_the_fermi_level_per_eV_per_atom": 0.22, "mean_states_per_eV_per_atom_in_ranges_from_the_fermi_level": {"−1.5 to 0 eV": 0.45, "−0.3 to 0 eV": 0.25, "0 to 0.3 eV": 0.22, "0 to 1.5 eV": 0.25}, "shares_at_the_fermi_level_percent": {"Rh 4d": 24, "Au 5d": 2, "Zn 3d": 2, "the rest": 72}, "states_at_the_fermi_level_per_eV_per_atom_of_its_element": {"Rh 4d": 0.29, "Au 5d": 0.048, "Zn 3d": 0.006}}, "structure": {"cell": {"a": 13.298, "b": 4.003, "c": 6.437, "beta": 114.26}, "sites": [["Rh", "4i", 0.2836, 0, 0.347], ["Au", "2a", 0, 0, 0], ["Zn", "4i", 0.108, 0, 0.4489], ["Zn", "4i", 0.1807, 0, 0.899], ["Zn", "4i", 0.3522, 0, 0.7952], ["Zn", "4i", 0.4625, 0, 0.2787]], "relaxed_in": "r²SCAN", "starting_structure": "a calculated one from the Alexandria database"}, "ground_state": {"method": "r²SCAN", "program": "our DFT code", "energy_above_hull_meV_per_atom": 51, "magnetic_order": "none"}, "notes_on_the_results": {"notes": ["Within 1.5 eV of the Fermi level the density of states, per eV and atom and averaged over about 0.1 eV, is highest (0.78) at the lower end of that range. Within 1.5 eV of the Fermi level it is lowest (0.20) at the upper end of that range.", "The rest of the states lies in shells that aren't named, such as most elements' outer s, or in no orbital, as between the atoms. At the Fermi level it is so large that the named shells are a poor description. Most metals' empty p shells aren't projected on, so their neighbours' counts and shares take in part of that weight."]}, "run_times": {"this_property": ["Our DFT code, r²SCAN single point with density of states (11 atoms, 486 k-points, 3,179-point k-mesh for the density of states): 1.7 min on 16 vCPUs (Intel Xeon)."]}}